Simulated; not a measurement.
{"formula": "RbCd4As2P", "space_group": "R-3m", "property": "electric field gradients and quadrupole couplings", "method": {"name": "r²SCAN+rVV10", "program": "dft", "known_error": "In our tests on 74 crystals, 83 quadrupole couplings of various elements lay typically 10% from the measured ones, and within 25% four times in five, though small ones can be far off."}, "notes": ["The gradients are for atoms at rest. Vzz is the tensor's principal value of largest size. A coupling is the size of eQVzz/h, for the isotope's tabulated quadrupole moment Q (Stone, IAEA, INDC(NDS)-0833, 2021). A site's number counts its element's sites in the structure's order."], "caution": "The crystal's structure or ground state is in some doubt; see the notes after the results.", "structure": {"cell": {"a": 4.45, "c": 36.466}, "sites": [["Rb", "3a", 0, 0, 0], ["Cd", "6c", 0, 0, 0.1961], ["Cd", "6c", 0, 0, 0.4149], ["As", "6c", 0, 0, 0.2687], ["P", "3b", 0, 0, 0.5]], "relaxed_in": "r²SCAN+rVV10", "starting_structure": "a calculated one from the Open Quantum Materials Database"}, "values": {"sites": {"Rb": {"Vzz_1e21_V_per_m2": -3.62, "asymmetry": 0.0, "isotope": "87Rb", "quadrupole_coupling_size_MHz": 11.7, "highest_NQR_line_MHz": 5.84}, "Cd1": {"Vzz_1e21_V_per_m2": -7.62, "asymmetry": 0.0}, "Cd2": {"Vzz_1e21_V_per_m2": 16.1, "asymmetry": 0.0}, "As": {"Vzz_1e21_V_per_m2": 3.74, "asymmetry": 0.0, "Vzz_axis": "along c (towards a neighbouring Cd)", "isotope": "75As", "quadrupole_coupling_size_MHz": 28.1, "highest_NQR_line_MHz": 14.1}, "P": {"Vzz_1e21_V_per_m2": -3.64, "asymmetry": 0.0}}}, "ground_state": {"method": "r²SCAN+rVV10", "program": "dft", "energy_above_hull_meV_per_atom": 11, "magnetic_order": "none"}, "notes_on_the_results": {"notes": ["By Löwdin's projections, As's p orbital along the axis of Vzz holds 1.51 electrons, and the two across it 1.56 each on average. These counts move charge from anions to cations, so they compare only between sites with like neighbours, and to about 0.03 electron. In our tests an imbalance of under 0.2 electron followed the gradient poorly.", "At Rb, Cd1, Cd2 and P, a coarser mesh of k-points may change the gradient by up to a quarter, or by 0.04 × 10²¹ V/m² where it is small.", "The remaining notes are on the crystal's structure and ground state.", "The ground state's bands, in r²SCAN+rVV10, touch or overlap only slightly, and that functional can close a real gap."]}, "run_times": {"this_property": ["r²SCAN+rVV10 single point with electric field gradients, 2 runs (8 atoms): 15 s (1,024 k-points) and 25 s (2,700 k-points) on 16 vCPUs (Intel Xeon).", "r²SCAN+rVV10 single point (8 atoms, 578 k-points): 34 s on 4 vCPUs (Intel Xeon).", "Together these used 13 vCPU-minutes."]}}